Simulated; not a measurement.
{"formula": "RaGdFe2O5", "space_group": "P4/mmm", "property": "effective masses", "method": {"name": "r²SCAN+U without spin–orbit coupling or phonons, as the bare bands' conductivity masses, averaged over each edge's carriers at 300 K", "program": "The DFT code and BoltzTraP2 26.3.1", "known_error": "We have no test on magnets or on bands as narrow as its electrons', whose masses depend strongly on the functional and the U, and whose real carriers often hop as small polarons."}, "notes": ["A carrier's mass is the harmonic mean over directions.", "The distance to the next band is the least at one k-point, among the states within 0.1 eV of the edge.", "The masses are averaged over magnetic domains.", "The moments are held in their order, which a real crystal may have lost at 300 K. Another order, even of nearly the same energy, can halve or double a heavy mass.", "These masses can depend strongly on the U, and with the same U two codes differed by a quarter in one of our tests. Real carriers in such a crystal may hop as small polarons, which are left out.", "The remaining notes are on the crystal's structure and ground state.", "Nearly all the compounds of Ra from which the hull is built are copies of like elements' compounds, so a missing competing phase is likelier than usual.", "In our tests on oxides, the gap in r²SCAN with a U missed measured ones by 0.5 eV on average, and was about as often too wide as too narrow.", "r²SCAN+U can choose the wrong magnetic order, or give one to a crystal that really has none."], "caution": "Some of these results are doubtful; see the notes after them.", "values": {"electron_mass_mₑ": 7.4, "electron_masses_by_direction_mₑ": {"in the ab plane": 7.6, "along c": 7.1}, "electron_density_of_states_mass_mₑ": 7.8, "effective_density_of_conduction_states_at_300_K_per_cm3": 5.5e+20, "distance_to_the_next_conduction_band_of_its_spin_eV": 0.57, "hole_mass_mₑ": 1.6, "hole_masses_by_direction_mₑ": {"in the ab plane": 4.8, "along c": 0.7}, "hole_density_of_states_mass_mₑ": 5.6, "effective_density_of_valence_states_at_300_K_per_cm3": 3.3e+20, "distance_to_the_next_valence_band_of_its_spin_eV": 1.46}, "structure": {"cell": {"a": 3.974, "c": 7.57}, "sites": [["Ra", "1a", 0, 0, 0], ["Gd", "1b", 0, 0, 0.5], ["Fe", "2h", 0.5, 0.5, 0.2713], ["O", "1c", 0.5, 0.5, 0], ["O", "4i", 0, 0.5, 0.3108]], "relaxed_in": "r²SCAN+U (U = 2.5 eV on Fe)", "starting_structure": "a guess, made by putting other elements into another crystal's structure, with its cell estimated from like compounds, by learned potentials and a fit to DFT's volumes"}, "ground_state": {"method": "r²SCAN+U", "program": "dft", "energy_above_hull_meV_per_atom": 24, "magnetic_order": "antiferromagnetic"}, "notes_on_the_results": {"notes": ["The gap of these bands, 0.89 eV, is well under HSE06's, 1.49, but HSE06 can overstate the gaps of such compounds, so either may be the nearer.", "The magnetic cell is twice as large as the crystal's primitive cell. That folds the bands, so the next band can be the same one, brought from another wavevector.", "The remaining notes are on the crystal's structure and ground state.", "The lowest calculated mixture of competing phases rests on the fitted energy of Fe, with which that metal's compounds are usually off by 0.1 eV for each of its atoms, and seldom by over 0.3. Alloys and other metal-rich compounds of Fe are left out in r²SCAN+U, and one of them might lower the mixture."]}, "run_times": {"this_property": ["r²SCAN+U single point with band energies, 7 runs (18 atoms, 200 k-points, spin-polarised): from 29 s (bands at 2 k-points) to 2.4 min (bands at 251 k-points) on 16 vCPUs (Intel Xeon), summing to 12 min.", "BoltzTraP2, band interpolation and Boltzmann transport (18 atoms, 4 bands, 779 irreducible k-points): 43 s on 4 vCPUs (AMD EPYC).", "Together these used 3.1 vCPU-hours."]}}